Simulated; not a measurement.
{"step": "Ni(Me-amd)2* → Ni(Me-amd)* + Me-amd*", "covered_by": "CH3*, 12 in the cell, or 7.3 a nm²", "abbreviations": {"Me-amd": "N,N'-dimethylacetamidinate, C4H9N2"}, "face": "NiAl(110)", "about": "Part of a network of reactions for the thermal atomic layer deposition of NiAl on itself. The slab was cut from the crystal at rev-vdW-DF2's lattice (a = 2.881 Å), and is 6.2 Å thick, with its lowest 50% of atoms held and Al and Ni outermost. In rev-vdW-DF2 it had the lowest surface energy of 8 endings of 5 low-index faces that aren't polar, each in its smallest cell, at chemical potentials midway between those of the film's equilibria with its two neighbouring solids. In rev-vdW-DF2's tests of this slab with Cl, CO and an adatom, a finer k-mesh than the energies' moved an energy of adsorption by up to 0.02 eV (1.2%), a wider cell (where the site was the same) by 0.01 eV (1.1%), and more held layers by 0.04 eV (2.9%), where the percentages are of those energies' mean size.", "method": "Plane-wave PAW DFT in our DFT code. rev-vdW-DF2 made the structures and vibrations, from starts that learned potentials proposed, and r²SCAN+rVV10, optB88-vdW and RPBE are single points on those structures. optB88-vdW is close kin to rev-vdW-DF2, so their agreement shows little. RPBE has no dispersion, so it binds large fragments too weakly, to the slab and to each other. A star marks what is adsorbed. Energies are electronic, with no zero-point energy unless they say so. PET-MAD ran with D3 dispersion. The slab is Al56Ni56, with its lowest 56 atoms held, in a cell of 1.64 nm² by 25 Å, with a dipole correction. Its k-mesh is 2×2 shifted for structures and 3×3 for energies, which are extrapolated from a Gaussian smearing of 0.2 eV. Each energy had a search for lower electronic states. rev-vdW-DF2's also tested for a magnet, and the other methods have spin only where it found one. In a bond or a structure the slab's atoms are marked (s) and the layer's (l), and z is from the slab's highest atom under the layer alone. Atoms count as bonded within 1.22 times the sum of their covalent radii plus 0.1 Å, and hollows of different stacking aren't told apart. Wavenumbers are with the slab held still, so by the reduced mass the stretch of a bond to one of its atoms is too low, by up to about half where that atom is much the lighter. The layer is held still too, so the stretch of a heavy atom's bond to one of its light atoms can be several times too low. The layer's copies are spectators, and whatever the equation names is added to them. Every structure has that same count, which stay whole on the slab but are arranged anew, and its energy is taken against the layer alone, as its own search arranged it, which needn't be the lowest way. What is added can squeeze the spectators into the rest of a small cell, which can cost more than on a wide face at this coverage. Only a metal atom that is added, bare or in a complex, may bond to spectators, and not if one of its ligands is their like. Any other bond to one counts as another species, and so as another step. Whether such a layer would form, or last at a process's temperature, isn't tested here. Each reactant and product is at its lowest found, in a cell of its own with the whole layer. But Ni(Me-amd)2* was sought by landing the free molecule, so a lower form may lie behind a barrier. A path may pass through such a form, and the values still count from the given one.", "the_layer_alone_in_rev-vdW-DF2": {"copies_by_their_bonds": {"C to 1 Al": 7, "C to 1 Al and 2 Ni": 5}}, "search": "The learned potential PET-MAD began 64 scans, tried tops in 112 further arrangements of the spectators, and refined the lowest. DFT tried 3 of its lowest paths, and a lower one may exist. Moves between sites, of the spectators too, are taken to be faster than the step.", "known_errors": ["Against 15 barriers of small molecules on Ru, Rh, Ir and NiAl, derived from measurements (three are those of functionals that match molecular beams, one of them RPBE), the mean absolute error was 0.41 eV (46% of the mean size) in rev-vdW-DF2, 0.50 (55%) in r²SCAN+rVV10, 0.35 (39%) in optB88-vdW and 0.16 (18%) in RPBE. On average rev-vdW-DF2 put the 7 from the gas 0.56 eV (77%) too low, the 5 splittings on the surface 0.29 eV (31%) too low and the 3 recombinations 0.28 eV (22%) too high. In rev-vdW-DF2, 29 differences between them of over 0.2 eV (0.87 on average) were 58% off, and 86% had the right sign. So rev-vdW-DF2 missed our pass mark (0.2 eV and 25%, with differences under 50% off and 85% right in sign). RPBE met it. Trends between faces are barely tested. No measured case had a halogen, a precursor or a large ligand, or was on Mo or a silicide.", "In all 26 whole reactions that were checked against tabulated enthalpies (of metal halides, carbonyls and RuO₄), all four methods put the way from the gaseous precursor to the film too far uphill, by a mean 1.6 to 1.9 eV a molecule (47% to 57% of the mean size). Their spread doesn't show this error, and how it's shared among the steps is unknown.", "That check is of clean faces. Among spectators only two values were checked, water's binding among O on Ru and CO's barrier to burning among O on Rh (with 0.44 of a layer, against the measured 0.5), and the mean absolute error was 0.18 eV (20% of the mean size) in rev-vdW-DF2, 0.33 (37%) in r²SCAN+rVV10, 0.18 (21%) in optB88-vdW and 0.27 (30%) in RPBE. These are too few for a pass.", "A lower arrangement may exist. A fragment that is no step's reactant has seldom had such a start.", "Of 161 random states and tops on covered faces, a search twice as long from another seed found one lower by over 0.1 eV for 29 (18%), by 1.12 eV at most, and only a higher one for 25. It found one for 1 of the 2 that had none.", "In 14 random cases with no spin in the narrower cells, VASP's r²SCAN+rVV10 gave the saddles' heights over their two ends within 0.008 eV of this program's on average (1.0% of their mean size), and 0.04 eV at worst."], "outcome": "The top is a saddle that was converged on DFT's forces, with a negative curvature along its mode. DFT relaxations from its two sides gave the structures before and after it. Those could stop at 0.05 eV/Å, so either may be a shelf and no true minimum. The Ni–N distance is already 2.57 Å in the minimum before this saddle, as such a bond is stretched in the reactant too.", "top_above_the_reactants_eV": {"covered": {"rev-vdW-DF2": 0.47, "r²SCAN+rVV10": 0.16, "optB88-vdW": 0.39, "RPBE": -0.19, "range": "0.66 eV, 218% of their mean size (0.31 eV without RPBE)"}, "clean": {"rev-vdW-DF2": 0.42, "r²SCAN+rVV10": 0.49, "optB88-vdW": 0.39, "RPBE": 0.38}}, "top_above_the_free_molecule_eV": {"covered": {"rev-vdW-DF2": -0.68, "r²SCAN+rVV10": -1.17, "optB88-vdW": -0.91, "RPBE": 2.38, "range": "3.55 eV, 276% of their mean size (0.49 eV without RPBE)", "signs": "differ, but only by RPBE's"}, "clean": {"rev-vdW-DF2": -2.91, "r²SCAN+rVV10": -2.96, "optB88-vdW": -3.12, "RPBE": -0.6}}, "rise_of_the_top_from_the_clean_face_eV": {"rev-vdW-DF2": 2.23, "r²SCAN+rVV10": 1.79, "optB88-vdW": 2.22, "RPBE": 2.97, "range": "1.18 eV, 51% of their mean size (0.44 eV without RPBE)", "signs": "agree"}, "rates": {"about": "By transition-state theory, at kT/h over the highest in free energy of the top and the two sides, with no tunnelling, diffusion or count of equivalent paths. Where two fragments meet, a constant is per site, and is to be multiplied by both coverages. The adsorbate's atoms vibrate harmonically on a rigid slab, with imaginary modes and those under 50 cm⁻¹ raised to that, which understates the entropy of what is loosely bound. They leave out the layer's own vibrations and the entropy of its arrangements. The products apart have no energy here, so no rise to them is counted.", "°C": [200, 300, 400], "forward": {"rev-vdW-DF2_zero_point_change_to_the_top_eV": -0.11, "rev-vdW-DF2_prefactor_over_the_top_at_300_°C_per_s": "1.7e+14", "log10_rate_constant_per_s": {"rev-vdW-DF2": [10.3, 11.1, 11.6], "r²SCAN+rVV10": [13.0, 13.1, 13.1], "optB88-vdW": [11.2, 11.8, 12.3], "RPBE": [13.0, 13.1, 13.1], "range": [2.7, 2.0, 1.5], "range_without_RPBE": [2.7, 2.0, 1.5]}}, "from_the_gas": {"about": "Of an ideal gas that is trapped at every collision, and then either leaves or takes this step, on 15 sites a nm². It assumes a free way to where the path begins, which may be a ready hole in the layer, so the real chance may be orders of magnitude lower.", "collisions_per_site_and_s_at_10_Pa": [5300.0, 4800.0, 4500.0], "log10_chance_per_collision_if_the_way_in_is_free": {"rev-vdW-DF2": [-2.5, -3.6, -4.3], "r²SCAN+rVV10": [0.0, -0.3, -1.5], "optB88-vdW": [-0.4, -1.6, -2.6], "RPBE": [-39.5, -34.3, -30.6], "range": [39.5, 34.0, 29.1], "range_without_RPBE": [2.5, 3.3, 2.8]}}}, "in_rev-vdW-DF2": {"apart": {"Ni(Me-amd)2*": "Ni to 2 Al and 2 Ni; N to 1 Al (×3)"}, "along_the_path": {"before": {"eV_against_the_top_on_the_structures_mesh": -0.48, "parting_Ni1–N21_Å": 2.57, "bonded": "Ni to 2 Al and 2 Ni; N to 1 Al (×2); Ni to a spectator's C; Ni to a spectator's H"}, "top": {"eV_against_the_top_on_the_structures_mesh": 0.0, "parting_Ni1–N21_Å": 2.36, "bonded": "Ni to 1 Ni; N to 1 Al (×2)"}, "after": {"eV_against_the_top_on_the_structures_mesh": -0.43, "parting_Ni1–N21_Å": 3.5, "bonded": "Ni to 2 Al and 2 Ni; N to 1 Al (×2)"}}, "at_the_top": {"bonds_to_the_slab_Å": {"Ni1–Ni(s)": [2.56], "N21–Al(s)": [1.98], "N27–Al(s)": [1.98]}, "own_bonds_Å": {"Ni1–N6": 2.13, "C2–N6": 1.46, "N6–C7": 1.33, "C7–C8": 1.51, "Ni1–N12": 2.04, "C7–N12": 1.34, "N12–C13": 1.45, "C17–N21": 1.47, "Ni1–C22": 2.07, "N21–C22": 1.37, "C22–C23": 1.51, "C22–N27": 1.37, "N27–C28": 1.47}, "bader_charge_e": -0.94, "bader_charges_e": {"Ni1": 0.61, "C2": 0.34, "N6": -1.14, "C7": 1.01, "C8": 0.01, "N12": -1.14, "C13": 0.35, "C17": 0.33, "N21": -1.29, "C22": 0.79, "C23": 0.03, "N27": -1.29, "C28": 0.31}, "work_function_eV": {"the_layer_alone": 4.2, "with_it": 3.52}, "moment_of_the_cell_μB": 1.14, "wavenumbers_cm-1": "44i 51 57 64 76 90 103 109 119 152 160 162 166 176 187 201 219 224 238 253 257 274 298 321 333 357 373 393 449 483 505 541 547 566 593 781 787 944 946 991 1002 1020 1027 1067 1071 1074 1080 1093 1102 1117 1127 1134 1156 1319 1322 1343 1353 1376 1390 1396 1399 1417 1418 1420 1431 1436 1437 1442 1446 1450 1453 1457 1466 1475 1525 2847 2865 2902 2908 2912 2922 2929 2939 2979 2995 3003 3011 3012 3031 3038 3043 3046 3071", "to_the_nearest_spectators_Å": ["H3–H(l) 1.94", "H16–H(l) 2.01", "H31–H(l) 2.16"], "structure_Å": "Ni1 0.00 0.00 2.11; C2 2.66 -0.02 4.35; H3 3.20 0.78 3.83; H4 2.47 0.34 5.38; H5 3.36 -0.87 4.41; N6 1.43 -0.35 3.64; C7 0.55 -1.14 4.25; C8 0.81 -1.78 5.59; H9 0.51 -1.10 6.41; H10 0.23 -2.71 5.70; H11 1.87 -2.02 5.72; N12 -0.58 -1.31 3.56; C13 -1.73 -1.87 4.24; H14 -1.54 -2.90 4.62; H15 -2.05 -1.26 5.11; H16 -2.58 -1.95 3.56; C17 1.13 3.04 2.80; H18 1.90 3.46 2.13; H19 1.64 2.37 3.51; H20 0.69 3.88 3.36; N21 0.13 2.35 1.98; C22 -0.91 1.78 2.66; C23 -1.04 2.00 4.15; H24 -1.51 2.98 4.35; H25 -0.07 1.97 4.64; H26 -1.67 1.22 4.61; N27 -1.98 1.31 1.94; C28 -3.19 1.01 2.71; H29 -3.11 0.08 3.29; H30 -4.02 0.90 1.99; H31 -3.47 1.83 3.38; Ni(s) 0.24 0.03 -0.44; Al(s) 0.29 2.47 0.01; Al(s) -2.05 0.91 0.00; H(l) 2.90 1.04 1.93; H(l) -2.63 -1.85 1.55; H(l) -3.52 3.68 2.25"}}, "notes": ["The two faces' tops are bound in unlike ways, so their difference includes a change of path.", "Where a top lies below the reactants or the products, the barrier is only the rise to the higher of those.", "In RPBE the reactant lies above the free molecule at this structure, so barriers and rates from that state mean little there."], "doubts": ["The barrier to getting through the layer from the gas has no estimate here, and may be what limits this step.", "Some of these results are doubtful; see the notes after them."], "notes_on_the_results": {"doubts": ["Ni(Me-amd)2*, with the layer, moves an atom of the slab by about 0.82 Å, so it doesn't simply lie on the face as that was cut.", "Ni(Me-amd)2* is 0.17 eV higher in rev-vdW-DF2 in the lowest pose found with no bond past the usual limit."]}, "run_times": ["a search for a fragment's layers with the learned potential PET-MAD (208 atoms): 7,229 s on 16 vCPUs (AMD EPYC).", "anneals by molecular dynamics, and relaxations with a learned potential, and not DFT (160 atoms): 161 s on one shared H100.", "relaxations with a learned potential, and not DFT (160 atoms): 2 s on one shared H100.", "rev-vdW-DF2 relaxation of a slab in our DFT code, 4 runs (160 atoms): 158 to 343 s each on 16 vCPUs (AMD EPYC, Intel Xeon).", "rev-vdW-DF2 single point on a slab in our DFT code, with a search for lower electronic states, 3 runs (160 atoms): 136 to 542 s each on 16 vCPUs (AMD EPYC, Intel Xeon).", "a search for a fragment's poses with the learned potential PET-MAD (143 atoms): 3,121 s on 16 vCPUs (AMD EPYC).", "a search for a step's saddles with the learned potential PET-MAD, 2 runs (143 to 191 atoms): 2,460 to 8,677 s each on 16 vCPUs (AMD EPYC, Intel Xeon).", "a search for a fragment's poses among spectators with the learned potential PET-MAD (191 atoms): 2,553 s on 16 vCPUs (Intel Xeon).", "rev-vdW-DF2 search for a saddle and its ends in our DFT code, with the learned potential PET-MAD choosing the steps, 2 runs (191 atoms): 1,693 to 5,617 s each on 16 vCPUs (Intel Xeon).", "r²SCAN+rVV10 single point on a slab in our DFT code, with a search for lower electronic states (160 atoms): 453 s on 16 vCPUs (AMD EPYC).", "optB88-vdW single point on a slab in our DFT code, with a search for lower electronic states (160 atoms): 105 s on 16 vCPUs (AMD EPYC).", "RPBE single point on a slab in our DFT code, with a search for lower electronic states (160 atoms): 80 s on 16 vCPUs (Intel Xeon).", "rev-vdW-DF2 single point on a slab in our DFT code, with a search for lower electronic states (191 atoms): 285 s on 32 vCPUs (AMD EPYC).", "r²SCAN+rVV10 single point on a slab in our DFT code, with a search for lower electronic states (191 atoms): 318 s on 32 vCPUs (AMD EPYC).", "optB88-vdW single point on a slab in our DFT code, with a search for lower electronic states (191 atoms): 602 s on 32 vCPUs (Intel Xeon).", "RPBE single point on a slab in our DFT code, with a search for lower electronic states (191 atoms): 189 s on 32 vCPUs (AMD EPYC).", "rev-vdW-DF2 force constants of an adsorbate by finite differences in our DFT code, 6 runs (191 atoms): 1,953 to 3,571 s each on 16 vCPUs (Intel Xeon)."]}